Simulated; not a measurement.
{"material": "amorphous Sc₀.₉Si₀.₁O₁.₅₅ on GaN", "family": "amorphous insulators on GaN and silicon carbide", "design": {"channel": "GaN", "host": "Sc", "guest": "Si", "share": 0.1, "nitrogen": 0}, "what": "one periodic stack of amorphous Sc₀.₉Si₀.₁O₁.₅₅ and GaN(0001), with two interfaces", "formula": "Ga120Sc40H18N120O77Si4", "method": "Quenched from the melt with the learned potential PET-MAD, and partly relaxed in r²SCAN with the channel's inner planes held. The barriers use this stack's line-up, HSE06 edges for the channel, and dielectric-dependent PBE0 edges for the vibrating glass. The channel is two mirrored halves, whose backs are capped with hydrogen and face each other across a gap.", "check_against_measurements": {"summary": "Barriers for holes were compared with 18 photoemission values from three groups, mostly of simple oxides on GaN. A change of insulator within one group's values was 0.63 eV off, against 1.03 eV for predicting no change, but among the metal oxides alone it was hardly better than predicting no change. Barriers for electrons failed the same check (1.6 eV off, no better than no change), and oxynitrides, the interface's own dipole and the other properties are unchecked.", "properties": {"barrier for holes": {"bar": "missed, with an error in a change of 0.63 eV, where 0.5 was allowed and predicting no change gives 1.03", "least_change_taken_as_resolved": "0.65 eV"}}, "failed": {"barrier for electrons": "an error in a change of 1.63 eV, against a bar of 0.50 and 1.60 for predicting no change"}}, "caveats": ["The hybrid's gaps of these glasses can miss those of real films by about 2 eV either way. Silica's is 9.9 eV against a measured 8.9 (Afanas'ev and Stesmans, 2000), and MgO's barriers on GaN are 2.3 eV for holes and 0.1 for electrons, against a measured 1.2 and 2.8 (Supardan and colleagues, 2019)."], "caution": "Some of these results are doubtful; see the notes after them.", "quench_ps": 13.8, "barriers_ev": {"electrons": 2.368, "holes": 0.645}, "r2scan_gap_at_one_k_point_ev": 2.296, "largest_force_left_ev_angstrom": 0.088, "structure_from_learned_potential": {"lattice_angstrom": [[9.567, 5.524, 0.0], [-9.567, 5.524, 0.0], [0.0, 0.0, 46.393]], "sites_fractional": [["Ga", 0.0019, 0.5007, 0.6038], ["Ga", 0.167, 0.8324, 0.6054], ["Ga", 0.9995, 0.9985, 0.6052], ["Ga", 0.1658, 0.3341, 0.6047], ["Ga", 0.3366, 0.6686, 0.6059], ["Ga", 0.3319, 0.169, 0.6037], ["Ga", 0.4996, 0.499, 0.6067], ["Ga", 0.6677, 0.8332, 0.6053], ["Ga", 0.502, 0.9993, 0.6026], ["Ga", 0.6686, 0.3374, 0.603], ["Ga", 0.8353, 0.6675, 0.6062], ["Ga", 0.8363, 0.1704, 0.6028], ["N", 0.1694, 0.6673, 0.5914], ["N", 0.3331, 0.0004, 0.5911], ["N", 0.164, 0.167, 0.5911], ["N", 0.334, 0.5001, 0.592], ["N", 0.5026, 0.8329, 0.5903], ["N", 0.4989, 0.3351, 0.5904], ["N", 0.6672, 0.6656, 0.5921], ["N", 0.8338, 0.0008, 0.5913], ["N", 0.6688, 0.1693, 0.5902], ["N", 0.837, 0.5035, 0.5908], ["N", 0.0007, 0.832, 0.5911], ["N", 0.0019, 0.3354, 0.5899], ["Ga", 0.1676, 0.6671, 0.5491], ["Ga", 0.3328, 0.9998, 0.5488], ["Ga", 0.1659, 0.1666, 0.5489], ["Ga", 0.3338, 0.5002, 0.5495], ["Ga", 0.5004, 0.8327, 0.5486], ["Ga", 0.4996, 0.3341, 0.5486], ["Ga", 0.6667, 0.6662, 0.5495], ["Ga", 0.8334, 0.9996, 0.5489], ["Ga", 0.667, 0.1671, 0.5483], ["Ga", 0.8342, 0.5011, 0.5487], ["Ga", 1.0, 0.8328, 0.5491], ["Ga", 0.0007, 0.3339, 0.5482], ["N", 0.0, 0.5, 0.535], ["N", 0.1667, 0.8333, 0.535], ["N", 0.0, 0.0, 0.535], ["N", 0.1667, 0.3333, 0.535], ["N", 0.3333, 0.6667, 0.535], ["N", 0.3333, 0.1667, 0.535], ["N", 0.5, 0.5, 0.535], ["N", 0.6667, 0.8333, 0.535], ["N", 0.5, 0.0, 0.535], ["N", 0.6667, 0.3333, 0.535], ["N", 0.8333, 0.6667, 0.535], ["N", 0.8333, 0.1667, 0.535], ["Ga", 0.0, 0.5, 0.4928], ["Ga", 0.1667, 0.8333, 0.4928], ["Ga", 0.0, 0.0, 0.4928], ["Ga", 0.1667, 0.3333, 0.4928], ["Ga", 0.3333, 0.6667, 0.4928], ["Ga", 0.3333, 0.1667, 0.4928], ["Ga", 0.5, 0.5, 0.4928], ["Ga", 0.6667, 0.8333, 0.4928], ["Ga", 0.5, 0.0, 0.4928], ["Ga", 0.6667, 0.3333, 0.4928], ["Ga", 0.8333, 0.6667, 0.4928], ["Ga", 0.8333, 0.1667, 0.4928], ["N", 0.1667, 0.6667, 0.479], ["N", 0.3333, 1.0, 0.479], ["N", 0.1667, 0.1667, 0.479], ["N", 0.3333, 0.5, 0.479], ["N", 0.5, 0.8333, 0.479], ["N", 0.5, 0.3333, 0.479], ["N", 0.6667, 0.6667, 0.479], ["N", 0.8333, 1.0, 0.479], ["N", 0.6667, 0.1667, 0.479], ["N", 0.8333, 0.5, 0.479], ["N", 0.0, 0.8333, 0.479], ["N", 1.0, 0.3333, 0.479], ["Ga", 0.1667, 0.6667, 0.4368], ["Ga", 0.3333, 1.0, 0.4368], ["Ga", 0.1667, 0.1667, 0.4368], ["Ga", 0.3333, 0.5, 0.4368], ["Ga", 0.5, 0.8333, 0.4368], ["Ga", 0.5, 0.3333, 0.4368], ["Ga", 0.6667, 0.6667, 0.4368], ["Ga", 0.8333, 1.0, 0.4368], ["Ga", 0.6667, 0.1667, 0.4368], ["Ga", 0.8333, 0.5, 0.4368], ["Ga", 0.0, 0.8333, 0.4368], ["Ga", 1.0, 0.3333, 0.4368], ["N", 0.0, 0.5, 0.423], ["N", 0.1667, 0.8333, 0.423], ["N", 0.0, 0.0, 0.423], ["N", 0.1667, 0.3333, 0.423], ["N", 0.3333, 0.6667, 0.423], ["N", 0.3333, 0.1667, 0.423], ["N", 0.5, 0.5, 0.423], ["N", 0.6667, 0.8333, 0.423], ["N", 0.5, 0.0, 0.423], ["N", 0.6667, 0.3333, 0.423], ["N", 0.8333, 0.6667, 0.423], ["N", 0.8333, 0.1667, 0.423], ["Ga", 0.0, 0.5, 0.3809], ["Ga", 0.1667, 0.8333, 0.3809], ["Ga", 0.0, 0.0, 0.3809], ["Ga", 0.1667, 0.3333, 0.3809], ["Ga", 0.3333, 0.6667, 0.3809], ["Ga", 0.3333, 0.1667, 0.3809], ["Ga", 0.5, 0.5, 0.3809], ["Ga", 0.6667, 0.8333, 0.3809], ["Ga", 0.5, 0.0, 0.3809], ["Ga", 0.6667, 0.3333, 0.3809], ["Ga", 0.8333, 0.6667, 0.3809], ["Ga", 0.8333, 0.1667, 0.3809], ["N", 0.1667, 0.6667, 0.3671], ["N", 0.3333, 1.0, 0.3671], ["N", 0.1667, 0.1667, 0.3671], ["N", 0.3333, 0.5, 0.3671], ["N", 0.5, 0.8333, 0.3671], ["N", 0.5, 0.3333, 0.3671], ["N", 0.6667, 0.6667, 0.3671], ["N", 0.8333, 1.0, 0.3671], ["N", 0.6667, 0.1667, 0.3671], ["N", 0.8333, 0.5, 0.3671], ["N", 0.0, 0.8333, 0.3671], ["N", 1.0, 0.3333, 0.3671], ["H", 0.3333, 1.0, 0.3451], ["H", 0.1667, 0.1667, 0.3451], ["H", 0.3333, 0.5, 0.3451], ["H", 0.5, 0.8333, 0.3451], ["H", 0.6667, 0.6667, 0.3451], ["H", 0.6667, 0.1667, 0.3451], ["H", 0.8333, 0.5, 0.3451], ["H", 0.0, 0.8333, 0.3451], ["H", 1.0, 0.3333, 0.3451], ["Ga", 0.9995, 0.4999, 0.0001], ["Ga", 0.1654, 0.8307, 0.003], ["Ga", 0.9955, 0.9973, 0.9984], ["Ga", 0.1677, 0.3301, 0.9995], ["Ga", 0.332, 0.6643, 0.0016], ["Ga", 0.3296, 0.1611, 0.001], ["Ga", 0.4972, 0.4962, 0.9995], ["Ga", 0.6641, 0.8287, 0.9994], ["Ga", 0.5008, 0.9995, 0.0021], ["Ga", 0.6643, 0.3331, 0.0019], ["Ga", 0.8287, 0.66, 0.9994], ["Ga", 0.8334, 0.1641, 0.9999], ["N", 0.1662, 0.6651, 0.0149], ["N", 0.3323, 0.9971, 0.0149], ["N", 0.1631, 0.1606, 0.0137], ["N", 0.331, 0.4978, 0.0139], ["N", 0.4989, 0.8316, 0.0136], ["N", 0.4945, 0.3289, 0.0141], ["N", 0.6635, 0.662, 0.014], ["N", 0.8296, 0.9965, 0.0137], ["N", 0.6674, 0.1657, 0.0141], ["N", 0.8339, 0.4983, 0.0143], ["N", 0.9974, 0.8306, 0.0127], ["N", 0.0008, 0.333, 0.0128], ["Ga", 0.1666, 0.666, 0.0567], ["Ga", 0.3335, 0.0002, 0.0569], ["Ga", 0.1658, 0.1656, 0.0558], ["Ga", 0.3332, 0.4992, 0.056], ["Ga", 0.5005, 0.833, 0.0561], ["Ga", 0.4991, 0.3332, 0.0562], ["Ga", 0.6662, 0.666, 0.0558], ["Ga", 0.8329, 0.9994, 0.0557], ["Ga", 0.6676, 0.1669, 0.0563], ["Ga", 0.834, 0.5005, 0.0562], ["Ga", 0.9989, 0.8333, 0.0557], ["Ga", 0.0004, 0.3334, 0.0555], ["N", 0.0, 0.5, 0.0698], ["N", 0.1667, 0.8333, 0.0698], ["N", 0.0, 0.0, 0.0698], ["N", 0.1667, 0.3333, 0.0698], ["N", 0.3333, 0.6667, 0.0698], ["N", 0.3333, 0.1667, 0.0698], ["N", 0.5, 0.5, 0.0698], ["N", 0.6667, 0.8333, 0.0698], ["N", 0.5, 0.0, 0.0698], ["N", 0.6667, 0.3333, 0.0698], ["N", 0.8333, 0.6667, 0.0698], ["N", 0.8333, 0.1667, 0.0698], ["Ga", 0.0, 0.5, 0.112], ["Ga", 0.1667, 0.8333, 0.112], ["Ga", 0.0, 0.0, 0.112], ["Ga", 0.1667, 0.3333, 0.112], ["Ga", 0.3333, 0.6667, 0.112], ["Ga", 0.3333, 0.1667, 0.112], ["Ga", 0.5, 0.5, 0.112], ["Ga", 0.6667, 0.8333, 0.112], ["Ga", 0.5, 0.0, 0.112], ["Ga", 0.6667, 0.3333, 0.112], ["Ga", 0.8333, 0.6667, 0.112], ["Ga", 0.8333, 0.1667, 0.112], ["N", 0.1667, 0.6667, 0.1258], ["N", 0.3333, 1.0, 0.1258], ["N", 0.1667, 0.1667, 0.1258], ["N", 0.3333, 0.5, 0.1258], ["N", 0.5, 0.8333, 0.1258], ["N", 0.5, 0.3333, 0.1258], ["N", 0.6667, 0.6667, 0.1258], ["N", 0.8333, 1.0, 0.1258], ["N", 0.6667, 0.1667, 0.1258], ["N", 0.8333, 0.5, 0.1258], ["N", 0.0, 0.8333, 0.1258], ["N", 1.0, 0.3333, 0.1258], ["Ga", 0.1667, 0.6667, 0.1679], ["Ga", 0.3333, 1.0, 0.1679], ["Ga", 0.1667, 0.1667, 0.1679], ["Ga", 0.3333, 0.5, 0.1679], ["Ga", 0.5, 0.8333, 0.1679], ["Ga", 0.5, 0.3333, 0.1679], ["Ga", 0.6667, 0.6667, 0.1679], ["Ga", 0.8333, 1.0, 0.1679], ["Ga", 0.6667, 0.1667, 0.1679], ["Ga", 0.8333, 0.5, 0.1679], ["Ga", 0.0, 0.8333, 0.1679], ["Ga", 1.0, 0.3333, 0.1679], ["N", 0.0, 0.5, 0.1817], ["N", 0.1667, 0.8333, 0.1817], ["N", 0.0, 0.0, 0.1817], ["N", 0.1667, 0.3333, 0.1817], ["N", 0.3333, 0.6667, 0.1817], ["N", 0.3333, 0.1667, 0.1817], ["N", 0.5, 0.5, 0.1817], ["N", 0.6667, 0.8333, 0.1817], ["N", 0.5, 0.0, 0.1817], ["N", 0.6667, 0.3333, 0.1817], ["N", 0.8333, 0.6667, 0.1817], ["N", 0.8333, 0.1667, 0.1817], ["Ga", 0.0, 0.5, 0.2239], ["Ga", 0.1667, 0.8333, 0.2239], ["Ga", 0.0, 0.0, 0.2239], ["Ga", 0.1667, 0.3333, 0.2239], ["Ga", 0.3333, 0.6667, 0.2239], ["Ga", 0.3333, 0.1667, 0.2239], ["Ga", 0.5, 0.5, 0.2239], ["Ga", 0.6667, 0.8333, 0.2239], ["Ga", 0.5, 0.0, 0.2239], ["Ga", 0.6667, 0.3333, 0.2239], ["Ga", 0.8333, 0.6667, 0.2239], ["Ga", 0.8333, 0.1667, 0.2239], ["N", 0.1667, 0.6667, 0.2377], ["N", 0.3333, 1.0, 0.2377], ["N", 0.1667, 0.1667, 0.2377], ["N", 0.3333, 0.5, 0.2377], ["N", 0.5, 0.8333, 0.2377], ["N", 0.5, 0.3333, 0.2377], ["N", 0.6667, 0.6667, 0.2377], ["N", 0.8333, 1.0, 0.2377], ["N", 0.6667, 0.1667, 0.2377], ["N", 0.8333, 0.5, 0.2377], ["N", 0.0, 0.8333, 0.2377], ["N", 1.0, 0.3333, 0.2377], ["H", 0.3333, 1.0, 0.2597], ["H", 0.1667, 0.1667, 0.2597], ["H", 0.3333, 0.5, 0.2597], ["H", 0.5, 0.8333, 0.2597], ["H", 0.6667, 0.6667, 0.2597], ["H", 0.6667, 0.1667, 0.2597], ["H", 0.8333, 0.5, 0.2597], ["H", 0.0, 0.8333, 0.2597], ["H", 1.0, 0.3333, 0.2597], ["O", 0.9902, 0.334, 0.6916], ["Si", 0.0469, 0.5097, 0.834], ["O", 0.6451, 0.1547, 0.6925], ["Sc", 0.3229, 0.3354, 0.6753], ["O", 0.1919, 0.0653, 0.814], ["O", 0.1718, 0.3007, 0.9607], ["Sc", 0.8258, 0.3448, 0.7191], ["Sc", 0.6841, 0.1959, 0.9417], ["O", 0.8583, 0.1952, 0.6436], ["Sc", 0.6645, 0.9406, 0.7261], ["Sc", 0.1687, 0.005, 0.6683], ["O", 0.6468, 0.802, 0.9601], ["Sc", 0.814, 0.8096, 0.9396], ["Sc", 0.4745, 0.1252, 0.7221], ["O", 0.0323, 0.5495, 0.961], ["O", 0.2815, 0.9805, 0.7381], ["O", 0.6416, 0.6496, 0.9139], ["Sc", 0.7034, 0.4876, 0.929], ["Sc", 0.407, 0.5926, 0.7804], ["Sc", 0.0079, 0.1799, 0.9368], ["O", 0.4931, 0.3136, 0.6914], ["O", 0.6492, 0.2792, 0.7453], ["O", 0.6607, 0.797, 0.7484], ["Sc", 0.6886, 0.689, 0.811], ["O", 0.5724, 0.5606, 0.7768], ["Sc", 0.3463, 0.8238, 0.8922], ["O", 0.8375, 0.6271, 0.8139], ["O", 0.5232, 0.8514, 0.6912], ["O", 0.6804, 0.8416, 0.6455], ["Si", 0.1783, 0.6707, 0.9482], ["O", 0.1407, 0.3349, 0.6451], ["Sc", 0.8493, 0.065, 0.8277], ["O", 0.1704, 0.6654, 0.9136], ["Sc", 0.2038, 0.2531, 0.8216], ["O", 0.0155, 0.0038, 0.7457], ["O", 0.3522, 0.0135, 0.6851], ["O", 0.0022, 0.4794, 0.6444], ["O", 0.3389, 0.5088, 0.6949], ["O", 0.1727, 0.6785, 0.6953], ["O", 0.3601, 0.8794, 0.8529], ["O", 0.6555, 0.3463, 0.642], ["O", 0.244, 0.417, 0.7948], ["O", 0.8336, 0.1704, 0.9597], ["O", 0.4969, 0.7829, 0.9021], ["O", 0.9368, 0.5051, 0.8586], ["Sc", 0.8846, 0.6609, 0.8584], ["Sc", 0.2146, 0.883, 0.8236], ["Sc", 0.6879, 0.6413, 0.7399], ["O", 0.1173, 0.6666, 0.8201], ["Si", 0.3419, 0.9954, 0.9481], ["O", 0.9644, 0.9886, 0.9592], ["Sc", 0.6748, 0.8067, 0.8816], ["O", 0.8262, 0.1569, 0.7439], ["Sc", 0.3365, 0.8291, 0.6709], ["O", 0.5118, 0.7269, 0.8118], ["O", 0.5178, 0.0077, 0.6424], ["O", 0.3884, 0.9301, 0.7991], ["O", 0.8437, 0.8925, 0.8119], ["O", 0.0165, 0.3269, 0.9085], ["O", 0.6703, 0.6604, 0.6938], ["O", 0.347, 0.4708, 0.9076], ["Sc", 0.685, 0.0236, 0.6665], ["Sc", 0.6795, 0.1493, 0.7702], ["O", 0.1349, 0.3324, 0.738], ["O", 0.3335, 0.3515, 0.855], ["Sc", 0.0532, 0.0144, 0.8792], ["O", 0.5122, 0.3573, 0.9093], ["O", 0.0092, 0.8319, 0.6921], ["O", 0.3156, 0.6657, 0.9604], ["O", 0.8359, 0.6613, 0.6467], ["Sc", 0.3237, 0.8541, 0.7612], ["O", 0.998, 0.9738, 0.6443], ["Sc", 0.012, 0.1522, 0.7183], ["O", 0.0391, 0.1558, 0.8545], ["Sc", 0.4949, 0.4739, 0.8796], ["O", 0.4936, 0.499, 0.6472], ["O", 0.763, 0.3386, 0.913], ["O", 0.3027, 0.6577, 0.7529], ["Sc", 0.0208, 0.9818, 0.7888], ["O", 0.9872, 0.4694, 0.7476], ["O", 0.6629, 0.3366, 0.9627], ["Sc", 0.9588, 0.6107, 0.7832], ["O", 0.3634, 0.6934, 0.6449], ["O", 0.491, 0.0209, 0.9616], ["O", 0.8783, 0.6848, 0.7504], ["O", 0.5286, 0.9932, 0.7464], ["O", 0.3171, 0.1214, 0.96], ["Sc", 0.168, 0.3463, 0.8812], ["O", 0.8315, 0.4982, 0.6938], ["Sc", 0.5069, 0.1752, 0.6617], ["Sc", 0.0027, 0.6498, 0.6727], ["O", 0.8641, 0.6045, 0.9014], ["O", 0.211, 0.8347, 0.9607], ["O", 0.8149, 0.652, 0.9601], ["O", 0.4711, 0.4793, 0.9603], ["O", 0.1643, 0.1586, 0.6922], ["O", 0.1678, 0.8225, 0.6456], ["Sc", 0.6687, 0.4912, 0.6714], ["O", 0.1098, 0.8207, 0.7788], ["O", 0.0124, 0.1629, 0.7969], ["O", 0.8212, 0.995, 0.6946], ["O", 0.8691, 0.9197, 0.9002], ["O", 0.1435, 0.4653, 0.8518], ["Sc", 0.3386, 0.31, 0.9342], ["O", 0.6855, 0.9449, 0.8544], ["O", 0.0572, 0.8541, 0.8587], ["O", 0.3494, 0.9817, 0.9143], ["O", 0.6944, 0.0807, 0.8084], ["O", 0.3261, 0.1736, 0.6437], ["O", 0.1581, 0.1743, 0.9086], ["Sc", 0.5216, 0.9042, 0.8258], ["Sc", 0.8395, 0.8371, 0.6706], ["Sc", 0.0514, 0.3436, 0.7751], ["O", 0.6692, 0.6458, 0.856], ["Sc", 0.955, 0.475, 0.9012], ["O", 0.963, 0.416, 0.8058], ["Sc", 0.4795, 0.6455, 0.9353], ["Sc", 0.0637, 0.8616, 0.7351], ["Si", 0.9997, 0.3367, 0.6567], ["Sc", 0.4963, 0.6651, 0.6719], ["Sc", 0.1832, 0.5221, 0.7197]]}, "structure_after_r2scan": {"lattice_angstrom": [[9.567, 5.524, 0.0], [-9.567, 5.524, 0.0], [0.0, 0.0, 46.393]], "sites_fractional": [["Ga", 0.0035, 0.5025, 0.6038], ["Ga", 0.1688, 0.8342, 0.6056], ["Ga", 0.0013, 0.0, 0.6054], ["Ga", 0.1673, 0.3358, 0.6047], ["Ga", 0.3386, 0.6706, 0.6061], ["Ga", 0.3339, 0.1709, 0.6037], ["Ga", 0.5015, 0.501, 0.6068], ["Ga", 0.6696, 0.8353, 0.6055], ["Ga", 0.5039, 0.0012, 0.6028], ["Ga", 0.6703, 0.3395, 0.6032], ["Ga", 0.837, 0.6694, 0.6064], ["Ga", 0.8382, 0.1724, 0.6028], ["N", 0.1712, 0.6689, 0.5915], ["N", 0.335, 0.0022, 0.5912], ["N", 0.1657, 0.1688, 0.5911], ["N", 0.3356, 0.5019, 0.5921], ["N", 0.5046, 0.8349, 0.5904], ["N", 0.5007, 0.3371, 0.5904], ["N", 0.6689, 0.6676, 0.5922], ["N", 0.8358, 0.0029, 0.5913], ["N", 0.6707, 0.1714, 0.5903], ["N", 0.8387, 0.5054, 0.5909], ["N", 0.0024, 0.8337, 0.5911], ["N", 0.0037, 0.3374, 0.5898], ["Ga", 0.1678, 0.6674, 0.5493], ["Ga", 0.333, 1.0, 0.549], ["Ga", 0.1661, 0.1668, 0.549], ["Ga", 0.3341, 0.5005, 0.5496], ["Ga", 0.5007, 0.833, 0.5488], ["Ga", 0.4998, 0.3344, 0.5488], ["Ga", 0.6669, 0.6664, 0.5497], ["Ga", 0.8336, 0.9998, 0.5491], ["Ga", 0.6672, 0.1674, 0.5484], ["Ga", 0.8344, 0.5015, 0.5489], ["Ga", 0.0001, 0.8329, 0.5493], ["Ga", 0.0009, 0.3341, 0.5482], ["N", 0.0, 0.5, 0.535], ["N", 0.1667, 0.8333, 0.535], ["N", 0.0, 0.0, 0.535], ["N", 0.1667, 0.3333, 0.535], ["N", 0.3333, 0.6667, 0.535], ["N", 0.3333, 0.1667, 0.535], ["N", 0.5, 0.5, 0.535], ["N", 0.6667, 0.8333, 0.535], ["N", 0.5, 0.0, 0.535], ["N", 0.6667, 0.3333, 0.535], ["N", 0.8333, 0.6667, 0.535], ["N", 0.8333, 0.1667, 0.535], ["Ga", 0.0, 0.5, 0.4928], ["Ga", 0.1667, 0.8333, 0.4928], ["Ga", 0.0, 0.0, 0.4928], ["Ga", 0.1667, 0.3333, 0.4928], ["Ga", 0.3333, 0.6667, 0.4928], ["Ga", 0.3333, 0.1667, 0.4928], ["Ga", 0.5, 0.5, 0.4928], ["Ga", 0.6667, 0.8333, 0.4928], ["Ga", 0.5, 0.0, 0.4928], ["Ga", 0.6667, 0.3333, 0.4928], ["Ga", 0.8333, 0.6667, 0.4928], ["Ga", 0.8333, 0.1667, 0.4928], ["N", 0.1667, 0.6667, 0.479], ["N", 0.3333, 1.0, 0.479], ["N", 0.1667, 0.1667, 0.479], ["N", 0.3333, 0.5, 0.479], ["N", 0.5, 0.8333, 0.479], ["N", 0.5, 0.3333, 0.479], ["N", 0.6667, 0.6667, 0.479], ["N", 0.8333, 1.0, 0.479], ["N", 0.6667, 0.1667, 0.479], ["N", 0.8333, 0.5, 0.479], ["N", 0.0, 0.8333, 0.479], ["N", 1.0, 0.3333, 0.479], ["Ga", 0.1667, 0.6667, 0.4368], ["Ga", 0.3333, 1.0, 0.4368], ["Ga", 0.1667, 0.1667, 0.4368], ["Ga", 0.3333, 0.5, 0.4368], ["Ga", 0.5, 0.8333, 0.4368], ["Ga", 0.5, 0.3333, 0.4368], ["Ga", 0.6667, 0.6667, 0.4368], ["Ga", 0.8333, 1.0, 0.4368], ["Ga", 0.6667, 0.1667, 0.4368], ["Ga", 0.8333, 0.5, 0.4368], ["Ga", 0.0, 0.8333, 0.4368], ["Ga", 1.0, 0.3333, 0.4368], ["N", 0.0, 0.5, 0.423], ["N", 0.1667, 0.8333, 0.423], ["N", 0.0, 0.0, 0.423], ["N", 0.1667, 0.3333, 0.423], ["N", 0.3333, 0.6667, 0.423], ["N", 0.3333, 0.1667, 0.423], ["N", 0.5, 0.5, 0.423], ["N", 0.6667, 0.8333, 0.423], ["N", 0.5, 0.0, 0.423], ["N", 0.6667, 0.3333, 0.423], ["N", 0.8333, 0.6667, 0.423], ["N", 0.8333, 0.1667, 0.423], ["Ga", 0.0, 0.5, 0.3809], ["Ga", 0.1667, 0.8333, 0.3809], ["Ga", 0.0, 0.0, 0.3809], ["Ga", 0.1667, 0.3333, 0.3809], ["Ga", 0.3333, 0.6667, 0.3809], ["Ga", 0.3333, 0.1667, 0.3809], ["Ga", 0.5, 0.5, 0.3809], ["Ga", 0.6667, 0.8333, 0.3809], ["Ga", 0.5, 0.0, 0.3809], ["Ga", 0.6667, 0.3333, 0.3809], ["Ga", 0.8333, 0.6667, 0.3809], ["Ga", 0.8333, 0.1667, 0.3809], ["N", 0.1667, 0.6667, 0.3671], ["N", 0.3333, 1.0, 0.3671], ["N", 0.1667, 0.1667, 0.3671], ["N", 0.3333, 0.5, 0.3671], ["N", 0.5, 0.8333, 0.3671], ["N", 0.5, 0.3333, 0.3671], ["N", 0.6667, 0.6667, 0.3671], ["N", 0.8333, 1.0, 0.3671], ["N", 0.6667, 0.1667, 0.3671], ["N", 0.8333, 0.5, 0.3671], ["N", 0.0, 0.8333, 0.3671], ["N", 1.0, 0.3333, 0.3671], ["H", 0.3333, 1.0, 0.3451], ["H", 0.1667, 0.1667, 0.3451], ["H", 0.3333, 0.5, 0.3451], ["H", 0.5, 0.8333, 0.3451], ["H", 0.6667, 0.6667, 0.3451], ["H", 0.6667, 0.1667, 0.3451], ["H", 0.8333, 0.5, 0.3451], ["H", 0.0, 0.8333, 0.3451], ["H", 1.0, 0.3333, 0.3451], ["Ga", 0.9986, 0.5003, 0.0002], ["Ga", 0.1649, 0.8308, 0.003], ["Ga", 0.9942, 0.9972, 0.9979], ["Ga", 0.1667, 0.3302, 0.9991], ["Ga", 0.3308, 0.6643, 0.0013], ["Ga", 0.3285, 0.1612, 0.0006], ["Ga", 0.4963, 0.4966, 0.9989], ["Ga", 0.6632, 0.8287, 0.9989], ["Ga", 0.5002, 0.0001, 0.0018], ["Ga", 0.6634, 0.3336, 0.0014], ["Ga", 0.8277, 0.6602, 0.9989], ["Ga", 0.8323, 0.1643, 0.9996], ["N", 0.1659, 0.6657, 0.015], ["N", 0.3318, 0.9975, 0.0148], ["N", 0.1624, 0.1607, 0.0135], ["N", 0.3304, 0.4982, 0.0137], ["N", 0.498, 0.8319, 0.0134], ["N", 0.4937, 0.3291, 0.0138], ["N", 0.6627, 0.6621, 0.0138], ["N", 0.8287, 0.9966, 0.0135], ["N", 0.6666, 0.1663, 0.014], ["N", 0.8328, 0.4986, 0.0141], ["N", 0.9969, 0.8307, 0.0125], ["N", 1.0, 0.3331, 0.0128], ["Ga", 0.1666, 0.6661, 0.0567], ["Ga", 0.3335, 0.0003, 0.0567], ["Ga", 0.1656, 0.1655, 0.0556], ["Ga", 0.3331, 0.4992, 0.0557], ["Ga", 0.5004, 0.8331, 0.0559], ["Ga", 0.4989, 0.3333, 0.0559], ["Ga", 0.666, 0.6659, 0.0555], ["Ga", 0.8326, 0.9994, 0.0554], ["Ga", 0.6675, 0.167, 0.0561], ["Ga", 0.8336, 0.5005, 0.056], ["Ga", 0.9986, 0.8332, 0.0554], ["Ga", 0.0003, 0.3333, 0.0553], ["N", 0.0, 0.5, 0.0698], ["N", 0.1667, 0.8333, 0.0698], ["N", 0.0, 0.0, 0.0698], ["N", 0.1667, 0.3333, 0.0698], ["N", 0.3333, 0.6667, 0.0698], ["N", 0.3333, 0.1667, 0.0698], ["N", 0.5, 0.5, 0.0698], ["N", 0.6667, 0.8333, 0.0698], ["N", 0.5, 0.0, 0.0698], ["N", 0.6667, 0.3333, 0.0698], ["N", 0.8333, 0.6667, 0.0698], ["N", 0.8333, 0.1667, 0.0698], ["Ga", 0.0, 0.5, 0.112], ["Ga", 0.1667, 0.8333, 0.112], ["Ga", 0.0, 0.0, 0.112], ["Ga", 0.1667, 0.3333, 0.112], ["Ga", 0.3333, 0.6667, 0.112], ["Ga", 0.3333, 0.1667, 0.112], ["Ga", 0.5, 0.5, 0.112], ["Ga", 0.6667, 0.8333, 0.112], ["Ga", 0.5, 0.0, 0.112], ["Ga", 0.6667, 0.3333, 0.112], ["Ga", 0.8333, 0.6667, 0.112], ["Ga", 0.8333, 0.1667, 0.112], ["N", 0.1667, 0.6667, 0.1258], ["N", 0.3333, 1.0, 0.1258], ["N", 0.1667, 0.1667, 0.1258], ["N", 0.3333, 0.5, 0.1258], ["N", 0.5, 0.8333, 0.1258], ["N", 0.5, 0.3333, 0.1258], ["N", 0.6667, 0.6667, 0.1258], ["N", 0.8333, 1.0, 0.1258], ["N", 0.6667, 0.1667, 0.1258], ["N", 0.8333, 0.5, 0.1258], ["N", 0.0, 0.8333, 0.1258], ["N", 1.0, 0.3333, 0.1258], ["Ga", 0.1667, 0.6667, 0.1679], ["Ga", 0.3333, 1.0, 0.1679], ["Ga", 0.1667, 0.1667, 0.1679], ["Ga", 0.3333, 0.5, 0.1679], ["Ga", 0.5, 0.8333, 0.1679], ["Ga", 0.5, 0.3333, 0.1679], ["Ga", 0.6667, 0.6667, 0.1679], ["Ga", 0.8333, 1.0, 0.1679], ["Ga", 0.6667, 0.1667, 0.1679], ["Ga", 0.8333, 0.5, 0.1679], ["Ga", 0.0, 0.8333, 0.1679], ["Ga", 1.0, 0.3333, 0.1679], ["N", 0.0, 0.5, 0.1817], ["N", 0.1667, 0.8333, 0.1817], ["N", 0.0, 0.0, 0.1817], ["N", 0.1667, 0.3333, 0.1817], ["N", 0.3333, 0.6667, 0.1817], ["N", 0.3333, 0.1667, 0.1817], ["N", 0.5, 0.5, 0.1817], ["N", 0.6667, 0.8333, 0.1817], ["N", 0.5, 0.0, 0.1817], ["N", 0.6667, 0.3333, 0.1817], ["N", 0.8333, 0.6667, 0.1817], ["N", 0.8333, 0.1667, 0.1817], ["Ga", 0.0, 0.5, 0.2239], ["Ga", 0.1667, 0.8333, 0.2239], ["Ga", 0.0, 0.0, 0.2239], ["Ga", 0.1667, 0.3333, 0.2239], ["Ga", 0.3333, 0.6667, 0.2239], ["Ga", 0.3333, 0.1667, 0.2239], ["Ga", 0.5, 0.5, 0.2239], ["Ga", 0.6667, 0.8333, 0.2239], ["Ga", 0.5, 0.0, 0.2239], ["Ga", 0.6667, 0.3333, 0.2239], ["Ga", 0.8333, 0.6667, 0.2239], ["Ga", 0.8333, 0.1667, 0.2239], ["N", 0.1667, 0.6667, 0.2377], ["N", 0.3333, 1.0, 0.2377], ["N", 0.1667, 0.1667, 0.2377], ["N", 0.3333, 0.5, 0.2377], ["N", 0.5, 0.8333, 0.2377], ["N", 0.5, 0.3333, 0.2377], ["N", 0.6667, 0.6667, 0.2377], ["N", 0.8333, 1.0, 0.2377], ["N", 0.6667, 0.1667, 0.2377], ["N", 0.8333, 0.5, 0.2377], ["N", 0.0, 0.8333, 0.2377], ["N", 1.0, 0.3333, 0.2377], ["H", 0.3333, 1.0, 0.2597], ["H", 0.1667, 0.1667, 0.2597], ["H", 0.3333, 0.5, 0.2597], ["H", 0.5, 0.8333, 0.2597], ["H", 0.6667, 0.6667, 0.2597], ["H", 0.6667, 0.1667, 0.2597], ["H", 0.8333, 0.5, 0.2597], ["H", 0.0, 0.8333, 0.2597], ["H", 1.0, 0.3333, 0.2597], ["O", 0.993, 0.3375, 0.6915], ["Si", 0.0342, 0.5095, 0.8339], ["O", 0.6496, 0.1591, 0.6927], ["Sc", 0.3294, 0.3416, 0.6754], ["O", 0.1774, 0.0616, 0.8128], ["O", 0.168, 0.3, 0.9604], ["Sc", 0.8276, 0.3485, 0.719], ["Sc", 0.6827, 0.1973, 0.9409], ["O", 0.8611, 0.1995, 0.6435], ["Sc", 0.6735, 0.9547, 0.7266], ["Sc", 0.1736, 0.0098, 0.6685], ["O", 0.6432, 0.8012, 0.9598], ["Sc", 0.8097, 0.8084, 0.9387], ["Sc", 0.4769, 0.1324, 0.7222], ["O", 0.03, 0.5515, 0.9615], ["O", 0.2855, 0.9867, 0.7378], ["O", 0.6372, 0.6504, 0.9133], ["Sc", 0.6998, 0.487, 0.9283], ["Sc", 0.3962, 0.5909, 0.7817], ["Sc", 0.0034, 0.1792, 0.9365], ["O", 0.4977, 0.318, 0.6913], ["O", 0.6522, 0.2872, 0.7451], ["O", 0.6913, 0.8239, 0.7493], ["Sc", 0.6825, 0.6952, 0.8105], ["O", 0.567, 0.5714, 0.7756], ["Sc", 0.3383, 0.8213, 0.8914], ["O", 0.8333, 0.6356, 0.8129], ["O", 0.5288, 0.8571, 0.6915], ["O", 0.6847, 0.8461, 0.6457], ["Si", 0.175, 0.6705, 0.9481], ["O", 0.1432, 0.3388, 0.645], ["Sc", 0.8413, 0.0716, 0.829], ["O", 0.1647, 0.6645, 0.9136], ["Sc", 0.1946, 0.2514, 0.8214], ["O", 0.021, 0.0122, 0.7452], ["O", 0.3567, 0.0185, 0.685], ["O", 0.0051, 0.4833, 0.6443], ["O", 0.343, 0.5137, 0.6949], ["O", 0.1772, 0.683, 0.6952], ["O", 0.3514, 0.8798, 0.8526], ["O", 0.659, 0.3513, 0.642], ["O", 0.2326, 0.4154, 0.7955], ["O", 0.8299, 0.1705, 0.9596], ["O", 0.4871, 0.7778, 0.9015], ["O", 0.9169, 0.4996, 0.8572], ["Sc", 0.8763, 0.6631, 0.8573], ["Sc", 0.207, 0.8838, 0.8224], ["Sc", 0.6915, 0.6553, 0.7399], ["O", 0.1062, 0.6674, 0.8208], ["Si", 0.3407, 0.9951, 0.9479], ["O", 0.9604, 0.9869, 0.9589], ["Sc", 0.6677, 0.8084, 0.8812], ["O", 0.83, 0.1685, 0.7448], ["Sc", 0.3413, 0.8339, 0.6712], ["O", 0.5058, 0.731, 0.8121], ["O", 0.5221, 0.0124, 0.6424], ["O", 0.3851, 0.9354, 0.7993], ["O", 0.8342, 0.8982, 0.8133], ["O", 0.0103, 0.3255, 0.9087], ["O", 0.6742, 0.6666, 0.6939], ["O", 0.3422, 0.4696, 0.9075], ["Sc", 0.6893, 0.0282, 0.6666], ["Sc", 0.6793, 0.1579, 0.7707], ["O", 0.1371, 0.3381, 0.7381], ["O", 0.3269, 0.3548, 0.8545], ["Sc", 0.0465, 0.0154, 0.8788], ["O", 0.5078, 0.3575, 0.9086], ["O", 0.0142, 0.8373, 0.6922], ["O", 0.3118, 0.6641, 0.9603], ["O", 0.839, 0.666, 0.6468], ["Sc", 0.3253, 0.859, 0.761], ["O", 0.0021, 0.9777, 0.6443], ["Sc", 0.019, 0.1587, 0.7175], ["O", 0.0348, 0.1604, 0.8546], ["Sc", 0.4902, 0.4751, 0.879], ["O", 0.4972, 0.5037, 0.6472], ["O", 0.7597, 0.3392, 0.9123], ["O", 0.3071, 0.6624, 0.7529], ["Sc", 0.0046, 0.9871, 0.7882], ["O", 0.9894, 0.4756, 0.7473], ["O", 0.6603, 0.3361, 0.9623], ["Sc", 0.9565, 0.6143, 0.7823], ["O", 0.3677, 0.6984, 0.6449], ["O", 0.4901, 0.0217, 0.9614], ["O", 0.8802, 0.6929, 0.7505], ["O", 0.5328, 0.0019, 0.7468], ["O", 0.3147, 0.1202, 0.9598], ["Sc", 0.1624, 0.3479, 0.8811], ["O", 0.8361, 0.5032, 0.6935], ["Sc", 0.512, 0.1797, 0.6619], ["Sc", 0.0071, 0.6552, 0.6728], ["O", 0.86, 0.6055, 0.9011], ["O", 0.2104, 0.8349, 0.9607], ["O", 0.8108, 0.6518, 0.9598], ["O", 0.4688, 0.4786, 0.9599], ["O", 0.1702, 0.1651, 0.6919], ["O", 0.172, 0.8268, 0.6456], ["Sc", 0.6735, 0.4963, 0.6717], ["O", 0.1173, 0.8165, 0.7773], ["O", 0.0014, 0.164, 0.7971], ["O", 0.8273, 0.0041, 0.6945], ["O", 0.8632, 0.9223, 0.8999], ["O", 0.1294, 0.47, 0.8538], ["Sc", 0.3347, 0.3094, 0.9334], ["O", 0.6778, 0.9522, 0.8557], ["O", 0.0491, 0.8554, 0.8586], ["O", 0.3471, 0.981, 0.9142], ["O", 0.6886, 0.0851, 0.8089], ["O", 0.3307, 0.1774, 0.6436], ["O", 0.1536, 0.1751, 0.9083], ["Sc", 0.5161, 0.9091, 0.8261], ["Sc", 0.8443, 0.8432, 0.6712], ["Sc", 0.0423, 0.3434, 0.7742], ["O", 0.6631, 0.6482, 0.8555], ["Sc", 0.9502, 0.475, 0.8993], ["O", 0.9557, 0.4164, 0.8054], ["Sc", 0.4745, 0.6443, 0.9348], ["Sc", 0.0684, 0.8679, 0.7354], ["Si", 0.0026, 0.3408, 0.6567], ["Sc", 0.5006, 0.6707, 0.6722], ["Sc", 0.1879, 0.5279, 0.7198]]}, "definitions": "The barrier for holes is the channel's valence edge less the insulator's, and that for electrons is the insulator's conduction edge less the channel's. By our own rule, the glass's valence edge passes over one filled level for every 20 anions, which in oxides usually puts it 0.2 to 0.7 eV under the highest, and with nitrogen can put it further. Its conduction edge passes over up to as many empty levels that are spread over fewer than ten atoms.", "notes_on_the_results": {"known_limit": "Against 12 measured cases on GaN and SiC, ten of this method's conduction edges were within about 0.8 eV, as often high as low. MgO's was about 3 eV too low, and that of an oxide of Al and Ti 1.5 eV too high. So a change in the barrier for electrons between insulators was no better than predicting none. "}, "run_times": ["r²SCAN and HSE06 on the channel's crystal (4 atoms): 11 s on 16 vCPUs (Intel Xeon).", "melt, quench and vibrations of the glass with PET-MAD, 6 runs (107 atoms): 1,843 to 2,151 s each on 4 vCPUs (AMD EPYC).", "r²SCAN relaxation of the glass in the DFT code, 6 runs (107 atoms): 164 to 900 s each on 16 vCPUs (AMD EPYC, Intel Xeon).", "levels of the glass in the DFT code, once with HSE06 and twice with dielectric-dependent PBE0, 6 runs (107 atoms): 231 to 603 s each on 16 vCPUs (AMD EPYC, Intel Xeon).", "melt and quench of the insulator on the channel with PET-MAD, 10 runs (289 atoms): 643 to 1,403 s each on 16 vCPUs (AMD EPYC, Intel Xeon).", "r²SCAN relaxation of the stack in the DFT code, 10 runs (379 atoms): 439 to 1,582 s each on 16 vCPUs (AMD EPYC, Intel Xeon)."]}